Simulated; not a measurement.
{"formula": "RhSn", "space_group": "P2_13", "property": "Seebeck coefficient against doping and temperature", "of": {"carriers": "electrons"}, "method": {"name": "Boltzmann equation at a constant relaxation time, on HSE06's bands with spin–orbit coupling, as our own script fitted them to its levels and r²SCAN's", "program": "The DFT code and BoltzTraP2 26.3.1", "known_error": "In our tests on five undoped semimetals at 300 K, it had the wrong sign in two, and missed the measured coefficients by 8 to 79 μV/K, while it gave another, Fe₂VAl, a false gap of about 1 eV. In later tests with the DFT code on ScAs and WSi₂, whose bands overlap by over 1 eV, it had the right signs, and missed their small coefficients by up to 7 μV/K. Our only test on a doped crystal whose bands overlap by over 0.1 eV in r²SCAN was Cu₃SbSe₄, which is really a semiconductor, and there it missed measured coefficients by up to 370 μV/K."}, "notes": ["BoltzTraP2 interpolated the bands from 621 k-points that symmetry leaves distinct, and misses further points near the edges by about 3 meV.", "Each mass is that of one parabolic band with as many electrons and the same conductivity or Seebeck coefficient. Those are of the electrons alone, and count the undoped crystal's own among them.", "While one sign of carrier conducts, the coefficient depends on how the relaxation time changes with energy, and not on its length. The second set of values has scattering in proportion to the density of states, which in doped crystals missed measurements by more, nearly always falling short, and sometimes had the wrong sign. Among undoped semimetals it had the measured sign in CoSi, NbP, NbAs, TaAs and ScAs, but on r²SCAN's bands not in Fe₂VAl.", "Doping only moves the Fermi level in the static crystal's bands, which is crude at 10²¹ per cm³. Phonon drag and polarons are left out, and whether the crystal can be so doped or so heated isn't calculated.", "The remaining notes are on the crystal's structure and ground state.", "A real form can lie above another if it is made at high pressure or temperature. DFT can also misrank two forms, as r²SCAN puts rutile above anatase, and hcp Co above bcc."], "caution": "Some of these results are doubtful; see the notes after them.", "values": {"net_doping_per_cm3": [1e+18, 1e+19, 1e+20, 1e+21], "seebeck_coefficient_microvolt_per_K": {"300 K": [33, 32, 32, -18], "600 K": [44, 43, 41, -20], "900 K": [40, 40, 36, -20]}, "seebeck_coefficient_with_scattering_by_density_of_states_microvolt_per_K": {"300 K": [-12, -12, -16, -18], "600 K": [-32, -32, -34, -30], "900 K": [-42, -42, -42, -36]}, "conductivity_over_relaxation_time_1e18_per_ohm_m_s": {"300 K": [70, 70, 67, 58], "600 K": [73, 73, 70, 64], "900 K": [78, 78, 77, 74]}, "undoped_seebeck_coefficient_microvolt_per_K": {"300 K": 33, "600 K": 44, "900 K": 40}, "undoped_seebeck_coefficient_with_scattering_by_density_of_states_microvolt_per_K": {"300 K": -11, "600 K": -32, "900 K": -42}, "undoped_conductivity_over_relaxation_time_1e18_per_ohm_m_s": {"300 K": 71, "600 K": 73, "900 K": 78}, "undoped_carriers_of_each_sign_per_cm3": {"300 K": 4.9e+20, "600 K": 5.7e+20, "900 K": 6.9e+20}, "fermi_level_above_the_conduction_band_bottom_eV": {"300 K": [0.44, 0.45, 0.46, 0.6], "600 K": [0.46, 0.46, 0.47, 0.6], "900 K": [0.48, 0.48, 0.49, 0.61]}, "conductivity_mass_in_electron_masses": {"300 K": [0.45, 0.45, 0.46, 0.51], "600 K": [0.47, 0.47, 0.47, 0.52], "900 K": [0.49, 0.49, 0.49, 0.53]}, "seebeck_mass_in_electron_masses": {"300 K": [0.7, 0.7, 0.71, 0.87], "600 K": [0.73, 0.74, 0.75, 0.89], "900 K": [0.8, 0.8, 0.81, 0.94]}, "highest_power_factor_over_relaxation_time_1e10_W_per_m_K2_s": {"300 K": 1.8, "600 K": 2.6, "900 K": 3.1}, "doping_at_that_power_factor_per_cm3": {"300 K": 1e+21, "600 K": 1e+21, "900 K": 1e+21}, "seebeck_coefficient_at_that_power_factor_microvolt_per_K": {"300 K": -18, "600 K": -20, "900 K": -20}, "overlap_of_these_bands_eV": 0.58}, "structure": {"cell": {"a": 5.154}, "sites": [["Rh", "4a", 0.1055, 0.1055, 0.1055], ["Sn", "4a", 0.4101, 0.4101, 0.4101]], "relaxed_in": "r²SCAN", "starting_structure": "a measured one from the Crystallography Open Database"}, "ground_state": {"method": "r²SCAN", "program": "dft", "energy_above_hull_meV_per_atom": 27, "magnetic_order": "none"}, "notes_on_the_results": {"notes": ["The bands are r²SCAN's, corrected by a fit to HSE06's own levels at 36 k-points. Near the edges the fit misses a point that is left out of it by about 3 meV, on average.", "The bands have an overlap of 0.58 eV, against an overlap of 0.52 eV in r²SCAN with spin–orbit coupling. A narrow gap or an overlap can change much with the method, and these results with it. HSE06 was made self-consistent on a thin k-mesh, which can widen a narrow gap by about 0.05 eV.", "Within 0.3 eV of their bottom, the conduction bands have minima at R (one valley, shared by 2 bands). Valleys with a barrier of under 15 meV between them count as one.", "If the real crystal has a gap, even HSE06 may leave it too narrow or closed, since the structure was relaxed without one, which can move the bonds that set it.", "The undoped crystal's own electrons and holes change the coefficient by 10 μV/K or more up to 10²⁰ per cm³ at 300 K, up to 10²¹ at 600 K and up to 10²¹ at 900 K, and the second set's often at heavier doping and lower temperature too. Those values, of which some even have their sign reversed, hang on the overlap, and on giving electrons and holes the same relaxation time.", "The undoped values hang on the overlap, and the coefficient above all on the assumption that electrons and holes have the same relaxation time. At 300, 600 and 900 K the two sets disagree even in its sign, so the bands alone don't settle it.", "The highest power factor is sought among the dopings of 10¹⁷ to 10²¹ per cm³ that give the coefficient the carriers' own sign, and leave the Fermi level within 0.5 eV of the overlap. At 300, 600 and 900 K it is still rising at one of those limits. At 300, 600 and 900 K its coefficient is under 100 μV/K in size, so the carriers' own conduction of heat would leave a poor thermoelectric.", "The remaining notes are on the crystal's structure and ground state.", "The crystal lies 27 meV per atom above another structure of this formula, one built by analogy with a form of RhGe, in space group Pnma."]}, "run_times": {"this_property": ["r²SCAN+SOC single point with band energies, 13 runs (8 atoms, 432 k-points): from 29 s (bands at 6 k-points) to 71 s (bands at 85 k-points) on 16 vCPUs, summing to 11 min.", "Gaussian-process model of a hybrid's correction to the bands, 3 runs: 3 to 4 s each on 4 vCPUs (AMD EPYC), summing to 11 s.", "HSE06+SOC single point with band energies, 2 runs (8 atoms, 32 k-points, light settings): 5.5 min (bands at 12 k-points) and 8.3 min (bands at 18 k-points) on 16 vCPUs (AMD EPYC).", "BoltzTraP2, band interpolation and Boltzmann transport (8 atoms, 18 bands, 621 irreducible k-points): 18 s on 4 vCPUs (AMD EPYC).", "BoltzTraP2, band interpolation and search for valleys (8 atoms, 18 bands, 621 irreducible k-points): 15 s on 4 vCPUs (AMD EPYC).", "Together these used 6.6 vCPU-hours."]}}